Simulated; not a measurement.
{"formula": "TlSe", "space_group": "I4/mcm", "property": "sound speeds, the Debye temperature, and rough estimates of the thermal conductivity", "method": {"name": "Christoffel's equation for sound, starting from the crystal as relaxed in vdW-DF-cx", "program": "VASP 6.6.1", "run_in": "vdW-DF-cx", "by_quantity": ["Debye temperature, longitudinal speed of sound, transverse speed of sound: vdW-DF-cx, from the elastic constants"], "in_general": "The elastic constants, from strained cells in the ground state's own method, give the speeds and the Debye temperature. Cahill's model gives the conductivity of a glass, and Slack's formula a rough one for the crystal, with no scattering calculated and the anharmonicity guessed from Poisson's ratio. In our test on 51 measured crystals, with r²SCAN's elastic constants, Slack's was typically off by a factor of 2.6, either way. The ground state's own program gives the stresses. Our own scripts fit the elastic constants to them, and apply the published formulas."}, "structure": {"cell": {"a": 7.942, "c": 7.009}, "sites": [["Tl", "4a", 0, 0, 0.25], ["Tl", "4b", 0, 0.5, 0.25], ["Se", "8h", 0.1851, 0.6851, 0]], "relaxed_in": "vdW-DF-cx", "starting_structure": "a measured one from the Crystallography Open Database"}, "values": {"longitudinal_sound_speed_of_a_polycrystal_in_km/s": 2.4, "shear_sound_speed_of_a_polycrystal_in_km/s": 1.34, "Debye_mean_of_the_sound_speeds_in_km/s": 1.48, "highest_sound_speed_in_any_direction_in_km/s": 2.85, "lowest_sound_speed_in_any_direction_in_km/s": 1.27, "acoustic_impedance_of_a_polycrystal_in_MRayl": 20.5, "Debye_temperature_from_the_elastic_constants_in_K": 146, "least_lattice_thermal_conductivity_at_300_K_by_Cahill's_model_in_W/(m_K)": 0.3, "lattice_thermal_conductivity_at_300_K_by_Slack's_formula_in_W/(m_K)": null}, "notes_on_the_results": {"notes": ["Sound, from the elastic constants by VASP's vdW-DF-cx: in a polycrystal 2.40 km/s lengthwise and 1.34 in shear, from a bulk modulus of 29.0 GPa, a shear modulus of 15.2 GPa and a density of 8.51 g/cm³. Its acoustic impedance is 20.5 MRayl.", "The three waves' speeds in km/s are 2.29, 1.30 and 1.29 along a; 2.85, 1.29 and 1.29 along c. Over all directions they range from 1.27 to 2.85.", "Debye temperature: 146 K, from a mean speed of 1.48 km/s, which is over the single crystal's directions and weights the slowest waves most.", "Cahill's model gives 0.30 W/(m K) at 300 K for the conductivity that its lattice would have as a glass, which is roughly the least that it could have.", "In vdW-DF-cx it is a metal, whose electrons carry and scatter heat, so Slack's estimate is left out."]}, "run_times": {"this_calculation": ["The learned potential PET-OMat, finite-difference Hessian to precondition DFT's relaxation, 4 runs (8 atoms): 9 to 10 s each on 4 vCPUs (AMD EPYC), summing to 39 s.", "VASP, vdW-DF-cx relaxation in a fixed cell for the elastic constants, 4 runs (8 atoms, 10×10×10 k-mesh, 3 steps): 9.8 to 14 min each on 16 vCPUs, summing to 52 min.", "Together these used 14 vCPU-hours."]}}